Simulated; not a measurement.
{"formula": "W2RhIr9", "space_group": "P4/mmm", "property": "Mössbauer parameters", "of": {"nucleus": "193Ir"}, "method": {"name": "r²SCAN", "program": "dft", "known_error": "These runs use's own PAW data, which differ from the ground state's."}, "notes": ["Spin–orbit coupling is left out, which can move the gradients at and beside W and Ir. In our tests it moved some heavy elements' by next to nothing, and Bi's in Bi₂Se₃ by over half."], "caution": "Some of these results are doubtful; see the notes after them.", "structure": {"cell": {"a": 3.866, "c": 11.54}, "sites": [["W", "2g", 0, 0, 0.3276], ["Rh", "1a", 0, 0, 0], ["Ir", "1c", 0.5, 0.5, 0], ["Ir", "2e", 0, 0.5, 0.5], ["Ir", "2h", 0.5, 0.5, 0.3342], ["Ir", "4i", 0, 0.5, 0.1696]], "relaxed_in": "r²SCAN", "starting_structure": "a calculated one from the Alexandria database"}, "values": {"sites": {"Ir1": {"isomer_shift_mm_per_s": 0.05, "quadrupole_splitting_mm_per_s": 0.27, "Vzz_1e21_V_per_m2": 1.78, "asymmetry": 0, "Vzz_axis": "along c"}, "Ir2": {"isomer_shift_mm_per_s": 0.36, "quadrupole_splitting_mm_per_s": -0.13}, "Ir3": {"isomer_shift_mm_per_s": 0.49, "quadrupole_splitting_mm_per_s": -0.17, "Vzz_1e21_V_per_m2": -1.12, "asymmetry": 0, "Vzz_axis": "along c"}, "Ir4": {"isomer_shift_mm_per_s": 0.4, "quadrupole_splitting_mm_per_s": 0.26}}, "mean_isomer_shift_mm_per_s": 0.37}, "ground_state": {"method": "r²SCAN", "program": "dft", "energy_above_hull_meV_per_atom": 24, "magnetic_order": "none"}, "notes_on_the_results": {"notes": ["The parameters are for atoms at rest. Velocities are for the γ ray of 73 keV. The splitting has the sign of eQVzz, for the ground level's tabulated quadrupole moment Q of +751 mb (Stone, IAEA, INDC(NDS)-0833, 2021). A site's number counts its element's sites in the structure's order.", "At Ir2, a coarser mesh of k-points changes the quadrupole splitting by 0.06 mm/s.", "So its gradient, in 10²¹ V/m², isn't given as a value: Vzz = −0.75 at right angles to c and η = 0.92.", "At Ir3, a coarser mesh of k-points changes the quadrupole splitting by 0.01 mm/s.", "At Ir4, a coarser mesh of k-points changes the quadrupole splitting by 0.07 mm/s.", "So its gradient, in 10²¹ V/m², isn't given as a value: Vzz = +1.66 at right angles to c and η = 0.28.", "By Löwdin's projections in the DFT code, Ir1's d orbitals hold 7.89 electrons, and dxy + dx²−y² − (dxz + dyz)/2 − dz² is 0.00, with z along the axis of Vzz; Ir3's d orbitals hold 7.87 electrons, and dxy + dx²−y² − (dxz + dyz)/2 − dz² is 0.00, with z along the axis of Vzz; Ir4's d orbitals hold 7.85 electrons, and dxy + dx²−y² − (dxz + dyz)/2 − dz² is 0.00, with z along the axis of Vzz. These counts move charge from anions to cations, so they compare only between sites with like neighbours, and to about 0.03 electron. A positive imbalance makes Vzz more positive, but uneven p orbitals, which aren't counted, often outweigh it.", "The isomer shift is against Ir metal, from the density at the nucleus by a straight line that is fitted to the measured shifts of 7 sites. So few sites make the known error itself unsure, and five of them are complex ions, which we calculated in salts of our own choice."]}, "run_times": {"this_property": ["r²SCAN single point with electric field gradients (12 atoms, 1,152 k-points): 1.8 min on 4 vCPUs (Intel Xeon).", "r²SCAN single point with electric field gradients on a coarser k-mesh as a check (12 atoms, 486 k-points): 46 s on 4 vCPUs (Intel Xeon).", "r²SCAN single point (12 atoms, 486 k-points): 46 s on 4 vCPUs (Intel Xeon).", "Together these used 13 vCPU-minutes."]}}